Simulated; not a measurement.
{"formula": "PbMoO4", "space_group": "I4_1/a", "property": "the optical frequencies, with the atoms that move in each", "method": {"name": "lattice dynamics at Γ, starting from the crystal as relaxed in LDA", "program": "our DFT code", "run_in": "LDA", "as_run": ["Our DFT code calculated the vibrations at Γ by perturbation theory in LDA, for the relaxed crystal."], "in_general": "The harmonic frequencies at the zone centre of the primitive cell are calculated in the ground state's own method and magnetic order, for a metal or an insulator. They leave out the longitudinal shift, anharmonicity and the rest of the zone, so they can't show that a crystal is stable. Against 15 or more crystals' measurements, r²SCAN's and HSE06's highest frequency was typically 2 or 3% off, more if soft. Our DFT code gives the force constants, or VASP the forces on displaced atoms, from which our own scripts take them. The scripts impose the crystal's symmetry and the acoustic sum rule, and find the modes."}, "notes": ["Our DFT code calculated the vibrations at Γ by perturbation theory in LDA, for the relaxed crystal."], "structure": {"origin_choice": 2, "cell": {"a": 5.371, "c": 11.711}, "sites": [["Pb", "4a", 0, 0.25, 0.125], ["Mo", "4b", 0, 0.25, 0.625], ["O", "16f", 0.1468, 0.0178, 0.7086]], "relaxed_in": "LDA", "starting_structure": "a measured one from the Crystallography Open Database"}, "values": {"lowest_optical_vibration_at_Γ_in_cm⁻¹": 67, "highest_vibration_at_Γ_without_the_longitudinal_shift_in_cm⁻¹": 876}, "notes_on_the_results": {"notes": ["Optical vibrations at Γ in cm⁻¹, each with the element that has the largest share of its kinetic energy: 67 (60% Mo), 72 (×2, 97% Pb), 87 (81% Pb), 87 (43% Pb), 101 (×2, 38% O), 109 (×2, 85% O), 119 (×2, 53% Mo), 188 (100% O), 208 (100% O), 212 (×2, 84% O), 240 (86% O), 291 (×2, 83% O), 315 (100% O), 316 (100% O), 353 (97% O), 357 (×2, 93% O), 369 (95% O), 393 (100% O), 765 (×2, 77% O), 767 (82% O), 769 (×2, 77% O), 782 (74% O), 873 (100% O), 876 (100% O). In a polar crystal these are the transverse frequencies.", "Each element's frequency in cm⁻¹, if one of its atoms moved in every primitive cell, all in step, with the other atoms held, as a root mean square over sites and directions: Pb 76, Mo 389 and O 479. The root mean square of all the frequencies at Γ, with the three acoustic ones as zero, is 423 cm⁻¹."]}, "run_times": {"this_calculation": ["Our DFT code, LDA DFPT Γ-point phonons with their ground state (12 atoms, 5×5×5 k-mesh): 33 s on 16 vCPUs (Intel Xeon)."]}}